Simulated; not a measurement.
{"formula": "CsK3Se2", "space_group": "Pmc2_1", "property": "spin–orbit splittings at the band edges", "method": {"name": "r²SCAN with spin–orbit coupling", "program": "dft", "known_error": "In our tests on 11 semiconductors with no atom heavier than tellurium, r²SCAN's split-off energies were typically 5% under the measured ones (in Carrier and Wei, arXiv:cond-mat/0403409), while its gaps are usually too narrow, and its spin splittings have had only one test against measurement (Sakano et al., arXiv:1205.3005)."}, "notes": ["The bands, and so the gap, were made self-consistent with spin–orbit coupling, with no atom moved.", "The remaining notes are on the crystal's structure and ground state.", "The gap in r²SCAN+rVV10 is typically 20 to 30% too narrow, by our tests."], "caution": "Some of these results are doubtful; see the notes after them.", "values": {"r²SCAN_gap_without_the_coupling_eV": 2.66, "r²SCAN_gap_with_the_coupling_eV": 2.59, "valence_top_at": "Γ", "conduction_bottom_at": "Γ", "valence_spin_splitting_meV": 0, "valence_spin_splitting_coefficient_α_eV_Å": "under 0.05", "conduction_spin_splitting_meV": 0, "conduction_spin_splitting_coefficient_α_eV_Å": "under 0.05"}, "structure": {"cell": {"a": 5.193, "b": 9.748, "c": 8.422}, "sites": [["Cs", "2a", 0, 0.0636, 0], ["K", "2a", 0, 0.3288, 0.3727], ["K", "2b", 0.5, 0.1762, 0.6741], ["K", "2b", 0.5, 0.4304, 0.0439], ["Se", "2a", 0, 0.3624, 0.7576], ["Se", "2b", 0.5, 0.1511, 0.2835]], "relaxed_in": "r²SCAN+rVV10", "starting_structure": "a calculated one from the Alexandria database"}, "ground_state": {"method": "r²SCAN+rVV10", "program": "dft", "energy_above_hull_meV_per_atom": 12, "magnetic_order": "none"}, "notes_on_the_results": {"notes": ["Without the coupling, the valence edge at Γ has three levels within 143 meV. With it, the second pair of levels there lies 86 meV lower than the first, and the third 179 meV lower. The closest fit to one threefold level has a split-off energy of 87 meV. That doesn't count as a value, since without the coupling another level lies only 81 meV beyond them, and may be among those pairs.", "Without the coupling, the conduction edge isn't a threefold level that lies clear of the other bands, so it gets no split-off energy.", "Spins at the valence edge: the band's two branches lie within 1 meV of each other. Near Γ they have no splitting that is linear in k, or one with a coefficient under 0.05 eV Å. The fit gives about 0.017, which is too small to be resolved here.", "Spins at the conduction edge: the band's two branches lie within 1 meV of each other. Near Γ they have no splitting that is linear in k, or one with a coefficient under 0.05 eV Å. The fit gives about 0.006, which is too small to be resolved here."]}, "run_times": {"this_property": ["r²SCAN single point, 2 runs (12 atoms): 13 s (24 k-points) and 23 s (90 k-points) on 4 vCPUs (Intel Xeon).", "r²SCAN single point with band energies (12 atoms, 24 k-points, bands at 54 k-points): 19 s on 16 vCPUs (Intel Xeon).", "r²SCAN single point with band energies (12 atoms, 24 k-points, bands at 4 k-points): 18 s on 4 vCPUs (Intel Xeon).", "r²SCAN+SOC single point with band energies (12 atoms, 24 k-points, with a search for the band edges over many further k-points): 45 s on 16 vCPUs (AMD EPYC).", "Together these used 21 vCPU-minutes."]}}